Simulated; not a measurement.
{"formula": "CoPt3", "space_group": "Pm-3m", "property": "the elastic constants, and the bulk, shear and Young's moduli", "method": {"name": "small strains, starting from the crystal as relaxed in rev-vdW-DF2", "program": "VASP 6.6.1", "run_in": "rev-vdW-DF2", "as_run": ["VASP strained the relaxed crystal, in rev-vdW-DF2."], "in_general": "The cell is strained slightly along each independent direction, its atoms are relaxed, and the elastic constants are read from the stresses, in the ground state's own method and magnetic order. The moduli are Hill's means for a dense polycrystal at 0 K. They say how a perfect crystal gives at first, and nothing of when it yields or breaks. Our DFT code, VASP or ABINIT gives the forces and stresses, and our own scripts fit the constants to them. Outside our DFT code they also relax the atoms, and they correct VASP's stress for its cutoff."}, "notes": ["VASP strained the relaxed crystal, in rev-vdW-DF2."], "caution": "Some of these results are doubtful; see the notes after them.", "structure": {"cell": {"a": 3.866}, "sites": [["Co", "1a", 0, 0, 0], ["Pt", "3c", 0, 0.5, 0.5]], "relaxed_in": "rev-vdW-DF2", "starting_structure": "a measured one from the Crystallography Open Database"}, "values": {"bulk_modulus_in_GPa": null, "shear_modulus_in_GPa": null, "Young's_modulus_in_GPa": null}, "notes_on_the_results": {"notes": ["Stiffness: no reliable result. A strained cell lies 1.9 meV per atom higher than it would if its stress were linear in the strain, so the stresses give no reliable elastic constants. That can happen where a strain lets an open shell's orbitals or spins settle into another state, or where the crystal is near an instability.", "A linear fit to the stresses all the same gives, in GPa, C₁₁ = 308, C₁₂ = 171, C₄₄ = 118 (atoms relaxed under strains of about 2%). Hill's mean of those gives a bulk modulus of 216 GPa and a shear modulus of 95.1 GPa. These numbers may be far off, and don't count as results."]}, "run_times": {"this_calculation": ["The learned potential PET-OMat, finite-difference Hessian to precondition DFT's relaxation, 3 runs (4 atoms): 1 s each on 4 vCPUs (AMD EPYC), summing to 3 s.", "VASP, rev-vdW-DF2 relaxation in a fixed cell for the elastic constants, 3 runs (4 atoms, 19×19×19 k-mesh, spin-polarised, 1 step): 6.7 to 57 min each on 16 vCPUs, summing to 1.9 h.", "Together these used 30 vCPU-hours."]}}